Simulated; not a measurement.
{"material": "amorphous SiO₂/largely crystalline HfO₂ with an oxide layer of 75% U and 25% Yb", "family": "dipole layers between amorphous silica and largely crystalline hafnia", "design": {"dopant": "U", "codopant": "Yb", "share": 25}, "added_cations_1e14_per_cm2": {"U": 5.44, "Yb": 1.81}, "method": "Learned potentials made this structure. NEP89 quenched the two films, and PET-MAD relaxed them, and then, with every mass set to 25 u, melted the middle of the stack at 5000 K, held it at 3200 K for 4.5 ps, cooled it to 1400 K in 9 ps and then to 100 K, and relaxed it. r²SCAN in VASP at 420 eV (PAW, Γ point, dipole correction) then relaxed it for up to 12 steps, towards 0.12 eV/Å. Atoms tagged 0 stayed where the potentials put them, and those tagged 2 moved as one body. A threshold shift is the vacuum step of a blank, which is the same stack with a layer of HfO₂, less this stack's. The learned potential is poor for open 4f shells, so it melted Lu in place of Yb, and only the DFT relaxation tells the two apart. There Yb is trivalent, with its 4f electrons held in the core, so their levels are left out of the gap. Our DFT code has no PAW file of Eu, Gd or Yb with 4f in the core, so VASP calculated these cells. The undoped ones are our DFT code's.", "check_against_measurements": "This method missed its check: for six elements, differences between mean shifts were 0.32 V off, where 0.25 was allowed and predicting no change gives 0.44. That supports a large change's direction, and not its size. The other quantities are unchecked. No measured shift was compared for U. No measured shift was compared for Yb.", "limits": "There is no silicon channel, gate metal or fixed charge, and the layer was put at the interface by hand. The potentials have no explicit long-range electrostatics. PET-MAD's energies favour large dipoles more than r²SCAN's do, so it probably exaggerates differences between layers. The slab's free faces can set its gap. The melt's height is fixed by an assumed volume for each oxide, which the added thickness mostly repeats.", "note": "This is one small glass. Its step scatters from glass to glass by 0.6 to 1.2 V, depending on the layer, so only the mean of many is a prediction. A state's shares are of its weight inside VASP's PAW spheres, and another division would give other shares.", "zero_of_the_shifts": "The blank only adds HfO₂ to HfO₂, which should shift nothing, yet its vacuum step lies 0.26 ± 0.05 V from that of the stack with no layer, for an unknown cause. So the zero of these shifts is unsure by about that much, and those from the blank were mostly more negative than the measured ones. This layer's mean shift is negative from the blank and positive from the stack with no layer, so the calculation doesn't show which way it moves a threshold.", "threshold_shift_of_all_cells_V": {"mean": -0.079, "standard_error": 0.065, "cells": 127, "mean_from_the_stack_with_no_layer": 0.186}, "r2SCAN": {"vacuum_step_hafnia_less_silica_eV": -1.344, "slab_gap_eV": 1.945, "highest_filled_state_shares": {"O": 0.73, "Si": 0.0, "Hf": 0.02, "U": 0.24, "Yb": 0.01}, "lowest_empty_state_shares": {"O": 0.04, "Si": 0.0, "Hf": 0.01, "U": 0.95, "Yb": 0.0}, "threshold_shift_V": -0.039, "largest_force_left_eV_per_angstrom": 0.115, "dopants": {"U": {"effective_coordination_number": 4.89, "oxygen_bond_angstrom": 2.045, "share_of_its_oxygens_on_Si": 0.13, "share_of_its_oxygens_on_Hf": 0.68}, "Yb": {"effective_coordination_number": 4.93, "oxygen_bond_angstrom": 2.158, "share_of_its_oxygens_on_Si": 0.1, "share_of_its_oxygens_on_Hf": 0.7}}, "Si_O_Si_bridges": 43, "oxygens_on_one_Si": 10, "O_O_bonds": 0}, "structure_from_the_learned_potentials": {"cell_angstrom": [10.5, 10.5, 30.0], "elements": "O O O O O O O O Si O Si O O O Si O Si O O Si O Si O O Si Si Si O O O Si O O O Si O Si O O O Si O O O O O O O O Si Si Si Si O Si O O O O Si O O Si O Si O Si O O O Si Si Hf O O Hf Hf O O O O Hf O O O O O Hf O Hf O O O O Hf O O Hf O Hf O Hf O O O O O O Hf O O O O Hf Hf Hf O Hf O O Hf O O O Hf O Hf O O O Hf Hf O O Hf O Hf O O O Hf O Hf O U O O U O O O U O O O O O O O O O O U O O U O U Yb O Yb O O", "tags": "00101010110110110010100000011110010101010110100010100010111100111010101121212222121221211112112121121212221122221211212211212212212211211112121111111111111111111111111111111", "positions_angstrom": [[5.346, 7.885, 5.422], [6.791, 5.822, 5.822], [6.641, 0.333, 10.207], [0.037, 2.566, 6.638], [9.13, 0.087, 14.751], [3.437, 4.273, 8.056], [7.982, 2.374, 14.362], [1.665, 0.792, 5.669], [2.845, 9.125, 10.865], [9.789, 4.654, 9.813], [1.586, 2.216, 6.432], [7.202, 4.962, 9.744], [1.452, 9.678, 10.093], [2.336, 8.826, 7.168], [7.555, 9.986, 9.175], [1.641, 3.516, 9.684], [7.77, 0.373, 6.27], [4.191, 5.452, 5.798], [7.611, 3.855, 12.112], [1.474, 7.513, 7.644], [5.244, 1.409, 12.085], [8.383, 5.905, 6.092], [7.542, 0.557, 7.866], [5.347, 9.317, 7.618], [9.937, 8.491, 5.882], [5.214, 8.133, 8.732], [2.143, 9.734, 5.807], [0.384, 3.147, 11.918], [9.504, 5.969, 16.306], [4.076, 8.597, 9.826], [10.385, 9.388, 10.653], [5.153, 6.782, 7.817], [8.458, 3.424, 7.957], [0.763, 8.07, 14.525], [2.932, 2.97, 8.871], [3.213, 10.103, 12.092], [5.375, 6.476, 6.22], [4.141, 5.896, 18.751], [8.534, 5.994, 7.717], [2.351, 7.728, 11.554], [9.028, 3.075, 6.459], [7.733, 0.571, 12.524], [1.103, 5.521, 11.364], [8.937, 9.77, 5.971], [7.548, 7.573, 14.341], [9.098, 7.178, 5.345], [3.725, 9.862, 5.366], [1.899, 6.135, 6.864], [6.805, 8.478, 9.252], [8.52, 4.809, 8.827], [6.604, 4.798, 11.24], [2.922, 4.879, 6.626], [5.168, 9.394, 5.989], [10.449, 7.977, 7.336], [6.358, 0.219, 11.767], [0.84, 8.941, 5.102], [6.409, 6.26, 11.903], [9.121, 9.866, 9.715], [10.286, 7.75, 10.744], [0.559, 4.151, 10.669], [6.382, 10.398, 5.556], [2.355, 1.893, 7.818], [1.206, 6.974, 10.7], [3.923, 2.231, 9.897], [7.786, 0.791, 14.13], [8.192, 1.866, 5.762], [4.357, 2.637, 11.417], [2.261, 3.598, 5.834], [1.691, 7.007, 9.153], [8.988, 4.465, 5.607], [1.538, 2.862, 13.068], [7.437, 3.758, 13.736], [3.987, 2.495, 24.472], [6.692, 4.804, 17.202], [2.698, 4.248, 24.842], [5.262, 7.766, 18.623], [1.321, 4.247, 23.372], [0.199, 9.498, 23.076], [7.979, 5.99, 22.882], [7.973, 9.492, 22.881], [1.24, 1.421, 13.695], [3.983, 9.495, 24.473], [10.377, 9.929, 12.166], [5.452, 5.996, 23.075], [5.138, 7.745, 24.894], [6.839, 4.277, 21.222], [2.725, 9.496, 22.89], [2.425, 8.158, 16.059], [6.49, 0.114, 14.836], [5.825, 7.422, 13.378], [6.546, 6.124, 19.384], [7.943, 7.744, 24.834], [6.77, 0.8, 21.167], [7.01, 0.625, 17.518], [1.32, 7.748, 23.374], [9.348, 4.28, 21.196], [2.692, 0.746, 24.844], [2.652, 9.531, 20.808], [1.594, 4.203, 21.259], [3.989, 5.995, 24.47], [9.491, 2.719, 19.218], [6.572, 4.247, 23.367], [6.789, 7.868, 17.192], [10.384, 7.748, 24.898], [5.139, 4.246, 24.895], [2.695, 7.748, 24.846], [9.878, 0.469, 17.551], [3.944, 7.948, 20.305], [9.232, 9.495, 24.465], [2.729, 5.999, 22.889], [0.201, 2.498, 23.076], [5.448, 9.498, 23.077], [1.458, 5.912, 19.349], [9.234, 2.497, 24.466], [0.458, 10.074, 14.023], [0.13, 0.96, 19.303], [5.135, 0.747, 24.897], [2.918, 2.493, 20.666], [7.942, 0.748, 24.83], [10.382, 0.746, 24.894], [0.214, 4.255, 19.747], [9.225, 8.485, 16.371], [7.945, 4.249, 24.843], [6.946, 7.712, 21.328], [6.565, 0.747, 23.365], [7.976, 2.504, 22.882], [7.853, 9.451, 20.73], [0.204, 5.998, 23.081], [10.386, 4.245, 24.896], [1.521, 0.851, 21.254], [1.318, 0.747, 23.372], [9.233, 5.994, 24.468], [8.884, 9.025, 18.984], [6.247, 9.371, 19.4], [6.568, 7.747, 23.364], [9.205, 0.645, 20.676], [2.96, 6.094, 20.662], [3.895, 0.6, 20.47], [6.802, 2.741, 19.233], [2.727, 2.493, 22.89], [8.035, 5.975, 20.804], [5.449, 2.498, 23.077], [8.15, 2.562, 20.769], [9.4, 5.85, 19.167], [5.471, 4.346, 19.0], [2.421, 6.231, 15.543], [5.186, 4.0, 11.204], [3.98, 4.796, 14.719], [5.865, 3.919, 14.089], [4.018, 3.964, 16.314], [4.223, 8.552, 14.366], [7.555, 6.229, 15.958], [1.186, 9.599, 19.409], [1.576, 4.131, 14.1], [1.611, 7.704, 21.249], [4.271, 2.653, 18.94], [4.084, 4.332, 20.772], [3.058, 2.918, 12.355], [4.07, 5.924, 13.246], [9.478, 7.686, 20.915], [1.015, 7.81, 17.518], [3.919, 8.494, 17.359], [8.182, 9.814, 16.948], [4.076, 1.687, 14.563], [8.352, 4.94, 14.359], [4.176, 10.466, 14.114], [5.795, 9.333, 12.42], [0.07, 7.68, 19.233], [0.432, 5.937, 14.711], [5.575, 6.345, 15.209], [5.625, 0.927, 19.29], [1.489, 2.57, 19.248], [2.286, 10.018, 15.207]]}, "structure_after_r2SCAN": {"cell_angstrom": [10.5, 10.5, 30.0], "elements": "O O O O O O O O Si O Si O O O Si O Si O O Si O Si O O Si Si Si O O O Si O O O Si O Si O O O Si O O O O O O O O Si Si Si Si O Si O O O O Si O O Si O Si O Si O O O Si Si Hf O O Hf Hf O O O O Hf O O O O O Hf O Hf O O O O Hf O O Hf O Hf O Hf O O O O O O Hf O O O O Hf Hf Hf O Hf O O Hf O O O Hf O Hf O O O Hf Hf O O Hf O Hf O O O Hf O Hf O U O O U O O O U O O O O O O O O O O U O O U O U Yb O Yb O O", "tags": "00101010110110110010100000011110010101010110100010100010111100111010101121212222121221211112112121121212221122221211212211212212212211211112121111111111111111111111111111111", "positions_angstrom": [[5.346, 7.885, 5.422], [6.791, 5.822, 5.822], [6.6, 0.379, 10.136], [0.037, 2.566, 6.638], [9.123, 0.23, 14.645], [3.437, 4.273, 8.056], [8.027, 2.543, 14.3], [1.665, 0.792, 5.669], [2.86, 9.2, 10.824], [9.8, 4.687, 9.808], [1.586, 2.216, 6.432], [7.196, 4.998, 9.722], [1.455, 9.729, 10.059], [2.336, 8.826, 7.168], [7.545, 9.995, 9.163], [1.655, 3.535, 9.706], [7.77, 0.373, 6.27], [4.191, 5.452, 5.798], [7.603, 4.027, 12.121], [1.474, 7.513, 7.644], [5.283, 1.537, 12.062], [8.383, 5.905, 6.092], [7.542, 0.557, 7.866], [5.347, 9.317, 7.618], [9.937, 8.491, 5.882], [5.214, 8.133, 8.732], [2.143, 9.734, 5.807], [0.404, 3.283, 11.969], [9.796, 6.27, 16.002], [4.073, 8.615, 9.81], [10.393, 9.473, 10.65], [5.153, 6.782, 7.817], [8.458, 3.424, 7.957], [0.974, 8.335, 14.415], [2.932, 2.97, 8.871], [3.249, 10.223, 12.018], [5.375, 6.476, 6.22], [4.304, 6.518, 18.627], [8.534, 5.994, 7.717], [2.361, 7.822, 11.559], [9.028, 3.075, 6.459], [7.775, 0.742, 12.405], [1.116, 5.601, 11.367], [8.937, 9.77, 5.971], [7.66, 7.856, 14.188], [9.098, 7.178, 5.345], [3.725, 9.862, 5.366], [1.899, 6.135, 6.864], [6.808, 8.485, 9.247], [8.52, 4.809, 8.827], [6.591, 4.928, 11.217], [2.922, 4.879, 6.626], [5.168, 9.394, 5.989], [10.449, 7.977, 7.336], [6.386, 0.34, 11.699], [0.84, 8.941, 5.102], [6.4, 6.407, 11.838], [9.101, 9.904, 9.737], [10.303, 7.837, 10.807], [0.577, 4.218, 10.668], [6.382, 10.398, 5.556], [2.355, 1.893, 7.818], [1.219, 7.057, 10.707], [3.97, 2.272, 9.874], [7.809, 0.978, 14.004], [8.192, 1.866, 5.762], [4.377, 2.744, 11.376], [2.261, 3.598, 5.834], [1.677, 7.034, 9.161], [8.988, 4.465, 5.607], [1.605, 3.018, 13.07], [7.414, 3.924, 13.738], [4.165, 3.159, 24.223], [7.011, 5.341, 17.138], [2.876, 4.912, 24.593], [5.443, 8.362, 18.478], [1.5, 4.911, 23.123], [0.377, 10.161, 22.826], [8.157, 6.654, 22.632], [8.152, 10.156, 22.632], [1.243, 1.61, 13.731], [4.162, 10.159, 24.224], [10.422, 10.088, 12.139], [5.63, 6.66, 22.825], [5.316, 8.409, 24.644], [6.983, 4.925, 20.95], [2.903, 10.159, 22.64], [2.652, 8.454, 15.9], [6.446, 0.361, 14.649], [5.861, 7.594, 13.312], [6.702, 6.756, 19.187], [8.121, 8.408, 24.584], [6.932, 1.445, 20.929], [7.172, 1.166, 17.277], [1.499, 8.412, 23.125], [9.498, 4.929, 20.925], [2.871, 1.409, 24.595], [2.821, 10.181, 20.575], [1.747, 4.837, 21.013], [4.167, 6.659, 24.221], [9.657, 3.345, 18.979], [6.751, 4.911, 23.118], [6.907, 8.41, 16.996], [10.562, 8.412, 24.648], [5.318, 4.91, 24.646], [2.873, 8.412, 24.596], [9.998, 0.988, 17.333], [4.102, 8.593, 20.129], [9.41, 10.159, 24.216], [2.907, 6.663, 22.64], [0.38, 3.162, 22.827], [5.626, 10.161, 22.828], [1.614, 6.538, 19.15], [9.412, 3.16, 24.216], [0.499, 10.28, 13.976], [0.275, 1.588, 19.055], [5.313, 1.41, 24.648], [3.055, 3.107, 20.452], [8.12, 1.412, 24.581], [10.56, 1.41, 24.645], [0.377, 4.884, 19.5], [9.388, 8.784, 16.462], [8.123, 4.913, 24.594], [7.116, 8.367, 21.088], [6.743, 1.411, 23.116], [8.154, 3.168, 22.633], [7.997, 10.126, 20.542], [0.383, 6.662, 22.832], [10.565, 4.909, 24.647], [1.687, 1.5, 21.016], [1.497, 1.411, 23.123], [9.412, 6.658, 24.219], [9.068, 9.687, 18.882], [6.432, 9.993, 19.171], [6.746, 8.411, 23.115], [9.369, 1.315, 20.451], [3.117, 6.737, 20.457], [4.051, 1.208, 20.212], [6.957, 3.346, 19.021], [2.905, 3.157, 22.641], [8.222, 6.634, 20.567], [5.628, 3.161, 22.827], [8.328, 3.194, 20.527], [9.564, 6.513, 18.915], [5.624, 4.949, 18.879], [2.579, 6.475, 15.519], [5.176, 4.121, 11.191], [4.132, 5.046, 14.786], [5.827, 4.001, 14.06], [4.368, 4.487, 16.526], [4.302, 8.733, 14.33], [7.812, 6.658, 15.855], [1.335, 10.24, 19.195], [1.759, 4.293, 14.08], [1.756, 8.356, 20.989], [4.441, 3.265, 18.838], [4.237, 4.968, 20.596], [3.066, 2.946, 12.29], [4.126, 6.111, 13.232], [9.656, 8.271, 20.723], [1.282, 8.389, 17.38], [4.095, 8.968, 17.182], [8.322, 10.234, 16.874], [4.072, 1.911, 14.602], [8.211, 5.157, 14.388], [4.225, 10.707, 13.994], [5.82, 9.464, 12.352], [0.262, 8.306, 19.042], [0.722, 6.207, 14.492], [5.743, 6.551, 15.114], [5.797, 1.534, 19.024], [1.646, 3.188, 19.014], [2.419, 10.305, 15.09]]}, "run_times": ["melt and quench of 2 cells with the learned potential PET-MAD, 64 runs (173 atoms): 2,969 to 5,810 s each on 4 vCPUs (AMD EPYC, Intel Xeon).", "r²SCAN relaxation in VASP, 127 runs (173 atoms): 1,730 to 6,597 s each on 16 vCPUs (AMD EPYC, Intel Xeon).", "HSE06 single point in VASP, 4 runs (173 atoms): 1,782 to 3,195 s each on 16 vCPUs (AMD EPYC, Intel Xeon).", "r²SCAN relaxation in VASP, with no result as it passed its time limit: 24,004 s on 16 vCPUs (Intel Xeon)."]}